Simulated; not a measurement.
{"material": "amorphous Sb₂₃Sn₉Te₆₈", "family": "selector and phase-change alloys", "design": {"base": "Te", "second": "Sn", "second_percent": 9, "third": "Sb", "third_percent": 23, "fourth": null, "fourth_percent": 0}, "nominal_atomic_percent": {"Sb": 23.0, "Sn": 9.0, "Te": 68.0}, "method": "One cell of this glass, which learned potentials quenched from the melt and DFT then relaxed. One cell's values scatter about the glass's. The melts were cooled under a load, which was chosen to bring six trial glasses near their measured densities. So fast a quench leaves more disorder than a real glass has, and the composition may really crystallise or unmix. The cells were relaxed in r²SCAN+rVV10 at one k-point, without spin, first by VASP and then more tightly by our DFT code, which moved this cell's atoms by up to 0.07 Å. The density, the neighbours, the spectrum and HSE06's levels are our DFT code's, of the cells as it left them. The moduli, the formation energy and any dielectric constant are VASP's, of the cells as VASP had left them. A cell counts as relaxed if no force is over 0.15 eV/Å. A learned potential proposes how the ions follow a strain or a field, and directions in which it slides are pinned. That can leave one cell's modulus a fifth too high. The moduli are Voigt's averages, an upper bound. Neighbours are counted within 0.4 Å of the sum of their covalent radii but not across four-membered rings, and their means are over the atoms. The mean bond length averages each kind of bond's median. The formation energy is from the elements' crystals and molecules, whose runs had their own cutoff and k-meshes, with no correction. The electrons' responses are plain r²SCAN's. The spectrum is our DFT code's, of independent electrons on a 2×2×2 mesh, with the empty bands raised by HSE06's shift. Tauc's line is fitted where α is 100,000 to 400,000 per cm. The index is at 1550 nm, from that spectrum alone. The index leaves out the defects' absorption, below the Tauc gap or under 0.25 eV in r²SCAN. A nearly gapless cell's index can be a fifth from the others'. In plain r²SCAN this cell's gap is 0.27 eV at Γ, but 0.04 eV on the spectrum's mesh, so a gap at Γ overstates its band gap.", "check_against_measurements": {"summary": "Against measurements on chalcogenide films and glasses, this method's mean error, and its root-mean-square error in a change, were: density 3% low and 4% (32 cases, and 1 with no value); Young's modulus 14% low and 20% (32 cases); index 7% high and 11% (18 cases); dielectric constant κ 4% high and 24% (8 cases, and 2 with no value); Tauc gap 22% low and 29% (27 cases). Over amorphous materials of all sorts, they were 1% high and 2% for 50 bond lengths, and 1% high and 13% for 53 coordination numbers. Between like materials the Tauc gap did no better than predicting no change. There were too few cases to judge dielectric constant κ. No formation energy or thermal conductivity was compared. The check didn't have our DFT code's relaxation, spectra and levels, so the errors with those are untested.", "properties": {"density": {"bar": "met", "least_change_taken_as_resolved": "10%"}, "Young's modulus": {"bar": "missed, with an error in a change of 20%, against a bar of 13% and 44% for predicting no change", "least_change_taken_as_resolved": "22%"}, "refractive index": {"bar": "missed, with an error in a change of 11%, against a bar of 3.5% and 22% for predicting no change", "least_change_taken_as_resolved": "13%"}, "mean bond length": {"bar": "missed, with an error in a change of 2.7% among films, against a bar of 2% and 22% for predicting no change", "least_change_taken_as_resolved": "4%"}, "mean coordination number": {"bar": "missed, with an error in a change of 13% (15% among films), against a bar of 10% and 69% for predicting no change", "least_change_taken_as_resolved": "17%"}}, "failed": {"Tauc gap, between like materials": "an error in a change of 29%, against a bar of 9% and 24% for predicting no change"}}, "atoms_in_the_cell": {"Sb": 22, "Sn": 9, "Te": 66}, "density_g_per_cm3": 5.927, "youngs_modulus_gpa": null, "mean_coordination": 2.68, "mean_bond_length_angstrom": 2.923, "formation_energy_ev_per_atom": -0.009, "refractive_index": null, "tauc_gap_ev": null, "bulk_modulus_gpa": null, "shear_modulus_gpa": null, "hse06_gap_between_levels_at_gamma_ev": 0.391, "failures": ["It gave no response to a field. As VASP had left it, its gap in r²SCAN is under 0.25 eV, which is too narrow for a finite field."], "structure_from_the_learned_potential": {"cubic_cell_side_angstrom": 14.816, "positions_angstrom": {"Sb": [[6.404, 8.167, 4.841], [7.858, 9.587, 11.312], [8.089, 13.685, 1.515], [14.247, 9.377, 0.108], [10.595, 2.074, 0.682], [0.343, 7.427, 7.678], [12.33, 12.043, 5.415], [8.304, 5.624, 12.744], [13.295, 14.717, 4.715], [3.934, 5.055, 13.882], [8.81, 2.247, 4.893], [14.671, 4.669, 0.522], [6.066, 8.742, 0.059], [0.903, 3.917, 4.576], [3.941, 8.939, 7.732], [14.44, 0.43, 0.539], [3.525, 0.71, 9.482], [12.387, 7.085, 3.185], [12.985, 2.037, 9.685], [6.045, 12.728, 8.993], [2.747, 13.218, 2.366], [4.534, 12.195, 12.917]], "Sn": [[10.165, 10.056, 0.151], [10.408, 6.131, 6.64], [10.359, 14.167, 8.149], [12.511, 13.141, 11.953], [1.012, 9.058, 11.081], [0.963, 4.796, 11.116], [12.033, 9.256, 8.901], [9.05, 2.814, 8.926], [5.234, 5.042, 9.88]], "Te": [[6.289, 14.128, 3.655], [12.616, 12.399, 8.215], [8.795, 11.886, 9.723], [7.564, 0.536, 7.621], [6.376, 5.864, 3.191], [9.429, 7.777, 9.094], [13.688, 7.117, 10.176], [0.331, 6.508, 2.786], [1.507, 6.57, 13.59], [2.682, 7.68, 5.366], [10.24, 0.181, 2.847], [0.632, 14.45, 6.468], [3.175, 4.958, 6.038], [11.848, 14.353, 14.562], [9.522, 4.206, 2.831], [11.771, 4.361, 4.487], [5.258, 10.29, 10.372], [3.732, 14.23, 14.786], [9.619, 12.755, 5.573], [8.869, 13.67, 12.539], [2.468, 2.831, 0.42], [4.872, 1.324, 7.042], [13.494, 2.459, 2.277], [2.51, 10.378, 2.05], [7.252, 4.148, 0.121], [2.223, 1.305, 4.883], [13.832, 4.773, 7.003], [12.837, 8.303, 6.032], [2.044, 12.324, 11.447], [14.124, 2.723, 12.577], [0.66, 10.232, 8.401], [14.465, 14.291, 9.904], [8.772, 7.558, 0.576], [5.68, 14.73, 11.16], [11.968, 5.881, 0.472], [12.178, 8.205, 13.275], [1.098, 0.419, 12.156], [14.622, 11.91, 13.774], [6.324, 2.049, 3.56], [5.94, 10.514, 2.364], [5.999, 11.135, 6.25], [3.32, 9.838, 14.021], [11.221, 4.638, 9.803], [2.924, 12.771, 8.789], [7.948, 4.4, 6.681], [3.646, 12.529, 5.642], [11.085, 4.318, 12.587], [7.535, 11.331, 13.656], [1.669, 10.71, 4.944], [7.317, 3.359, 11.116], [11.352, 10.424, 11.628], [9.124, 10.128, 7.342], [3.487, 3.334, 11.528], [8.681, 11.089, 2.68], [14.605, 13.197, 2.493], [10.468, 0.697, 10.814], [2.725, 7.088, 9.658], [4.354, 6.941, 1.622], [5.66, 7.026, 12.109], [11.727, 1.599, 6.996], [3.237, 3.809, 2.911], [0.671, 3.135, 8.499], [8.012, 1.468, 14.236], [6.092, 7.136, 7.472], [12.492, 9.964, 2.247], [9.286, 8.187, 4.82]]}}, "structure_relaxed_by_dft": {"cubic_cell_side_angstrom": 15.05, "positions_angstrom": {"Sb": [[6.565, 8.378, 4.911], [7.858, 9.735, 11.488], [8.581, 13.94, 1.485], [14.347, 9.303, 14.964], [10.87, 2.202, 0.947], [0.409, 7.253, 7.718], [12.407, 12.547, 5.404], [8.514, 5.751, 12.923], [13.417, 0.234, 5.062], [3.932, 5.131, 14.15], [8.859, 2.203, 5.1], [14.714, 4.789, 0.417], [6.171, 9.001, 0.153], [1.067, 4.008, 4.614], [3.932, 9.071, 7.782], [14.642, 0.541, 0.552], [3.492, 0.764, 9.803], [12.506, 7.16, 2.986], [13.302, 1.902, 10.148], [6.037, 12.849, 9.281], [2.598, 13.495, 2.362], [4.483, 12.4, 13.146]], "Sn": [[10.333, 10.225, 0.048], [10.513, 6.265, 6.527], [10.74, 14.214, 8.351], [12.533, 12.992, 12.307], [0.74, 9.117, 11.132], [0.985, 4.842, 11.26], [12.354, 9.332, 8.64], [9.003, 3.002, 9.105], [5.293, 5.437, 10.154]], "Te": [[6.386, 14.309, 3.254], [12.997, 12.474, 8.172], [8.947, 11.986, 9.93], [7.577, 0.682, 8.036], [6.381, 6.092, 3.265], [9.872, 7.55, 9.175], [13.944, 6.943, 10.188], [0.228, 6.631, 2.58], [1.636, 6.705, 13.613], [2.794, 7.842, 5.406], [10.476, 0.256, 3.068], [0.606, 14.942, 6.708], [3.257, 5.152, 6.13], [12.078, 15.032, 14.535], [9.575, 4.202, 3.114], [11.897, 4.39, 4.6], [5.244, 10.429, 10.611], [3.501, 14.491, 14.912], [9.672, 13.06, 5.91], [9.037, 13.836, 12.499], [2.377, 3.045, 0.486], [5.022, 1.457, 7.394], [13.836, 2.657, 2.311], [2.825, 10.665, 2.176], [7.464, 4.289, 0.115], [2.258, 1.407, 5.03], [14.1, 4.493, 7.105], [13.156, 7.915, 5.991], [2.029, 12.38, 11.53], [14.626, 2.728, 12.767], [0.517, 10.121, 8.389], [14.596, 14.384, 10.265], [8.846, 7.816, 0.598], [5.533, 15.036, 11.516], [11.931, 5.849, 0.402], [12.223, 8.17, 13.374], [1.219, 0.077, 12.466], [14.697, 11.881, 13.966], [6.375, 1.956, 3.758], [6.209, 10.889, 2.434], [6.173, 11.571, 6.561], [3.3, 10.026, 14.33], [11.315, 4.629, 9.977], [2.999, 13.055, 8.884], [8.04, 4.52, 6.768], [4.023, 13.066, 5.723], [11.035, 3.973, 12.609], [7.662, 11.423, 13.758], [2.082, 11.226, 5.05], [7.346, 3.563, 11.329], [11.783, 10.292, 11.438], [9.361, 10.065, 7.746], [3.566, 3.53, 11.64], [9.033, 11.344, 2.676], [14.754, 13.606, 2.557], [10.428, 0.678, 10.823], [2.798, 7.349, 9.841], [4.415, 7.166, 1.634], [5.897, 7.237, 12.467], [11.936, 1.532, 7.318], [3.396, 3.891, 2.928], [0.652, 3.014, 8.835], [8.338, 1.704, 14.64], [6.153, 7.334, 7.55], [12.702, 9.964, 2.133], [9.425, 8.251, 4.791]]}}, "structure_as_vasp_had_left_it": {"cubic_cell_side_angstrom": 15.053, "positions_angstrom": {"Sb": [[6.548, 8.382, 4.896], [7.843, 9.699, 11.475], [8.572, 13.944, 1.48], [14.364, 9.295, 14.981], [10.87, 2.215, 0.94], [0.417, 7.276, 7.716], [12.399, 12.546, 5.396], [8.528, 5.752, 12.92], [13.386, 0.246, 5.071], [3.944, 5.13, 14.169], [8.844, 2.222, 5.087], [14.746, 4.79, 0.419], [6.173, 8.973, 0.149], [1.01, 4.002, 4.628], [3.942, 9.091, 7.79], [14.65, 0.546, 0.546], [3.494, 0.777, 9.801], [12.507, 7.163, 3.006], [13.305, 1.909, 10.186], [6.045, 12.869, 9.256], [2.612, 13.503, 2.353], [4.539, 12.409, 13.14]], "Sn": [[10.356, 10.212, 0.054], [10.502, 6.273, 6.531], [10.737, 14.193, 8.375], [12.566, 13.0, 12.327], [0.769, 9.115, 11.148], [0.994, 4.86, 11.259], [12.338, 9.338, 8.652], [9.033, 2.982, 9.089], [5.307, 5.446, 10.148]], "Te": [[6.38, 14.31, 3.263], [13.012, 12.465, 8.169], [8.938, 11.982, 9.934], [7.581, 0.679, 7.974], [6.391, 6.078, 3.261], [9.871, 7.56, 9.183], [13.949, 6.975, 10.191], [0.234, 6.621, 2.621], [1.635, 6.709, 13.64], [2.791, 7.871, 5.4], [10.469, 0.261, 3.071], [0.573, 14.92, 6.722], [3.235, 5.162, 6.113], [12.076, 15.026, 14.544], [9.564, 4.223, 3.085], [11.881, 4.401, 4.603], [5.232, 10.451, 10.604], [3.531, 14.509, 14.9], [9.658, 13.045, 5.925], [9.038, 13.822, 12.512], [2.413, 3.031, 0.508], [5.004, 1.45, 7.364], [13.823, 2.655, 2.309], [2.818, 10.665, 2.15], [7.444, 4.28, 0.1], [2.242, 1.404, 5.069], [14.057, 4.527, 7.125], [13.152, 7.946, 5.987], [2.063, 12.384, 11.537], [14.643, 2.741, 12.776], [0.552, 10.137, 8.401], [14.605, 14.381, 10.287], [8.876, 7.794, 0.597], [5.573, 15.031, 11.485], [11.966, 5.848, 0.391], [12.233, 8.174, 13.379], [1.26, 0.049, 12.485], [14.733, 11.873, 13.976], [6.352, 1.965, 3.744], [6.207, 10.882, 2.428], [6.137, 11.541, 6.535], [3.343, 10.026, 14.309], [11.333, 4.625, 9.986], [2.993, 13.072, 8.872], [8.038, 4.531, 6.779], [3.986, 13.053, 5.705], [11.043, 3.996, 12.636], [7.674, 11.373, 13.762], [2.04, 11.213, 5.015], [7.36, 3.558, 11.309], [11.777, 10.312, 11.445], [9.361, 10.075, 7.733], [3.575, 3.535, 11.637], [9.032, 11.34, 2.678], [14.765, 13.618, 2.56], [10.427, 0.66, 10.845], [2.795, 7.327, 9.829], [4.398, 7.139, 1.64], [5.891, 7.254, 12.47], [11.898, 1.526, 7.333], [3.366, 3.916, 2.981], [0.627, 3.027, 8.836], [8.328, 1.69, 14.637], [6.156, 7.336, 7.55], [12.72, 9.978, 2.149], [9.419, 8.263, 4.788]]}}, "notes_on_the_results": {"why_null": "Values of refractive_index and tauc_gap_ev that aren't known to be sound are left out. Values of youngs_modulus_gpa, bulk_modulus_gpa and shear_modulus_gpa that aren't known to be sound are left out."}, "run_times": ["melt and quench on a learned NEP in LAMMPS, and an anneal on PET-MAD-S 1.6, 6 runs (97 to 103 atoms): 605 to 1,348 s each on 4 vCPUs (AMD EPYC, Intel Xeon).", "r²SCAN+rVV10 relaxation in our DFT code, 5 runs (97 to 103 atoms): 69 to 176 s each on 8 vCPUs (AMD EPYC).", "r²SCAN optical spectrum and HSE06 levels in our DFT code, 5 runs (97 to 103 atoms): 135 to 152 s each on 16 vCPUs (AMD EPYC)."]}